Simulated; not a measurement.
{"formula": "Mn3F10", "space_group": "P-1", "property": "Bader charges", "method": {"name": "r²SCAN+U (U = 1.7 eV on Mn), with Bader's analysis of the density", "program": "our DFT code", "known_error": "In our tests on over 100 crystals, our DFT code's and VASP's mean charges of an element differed by 0.01 e in the median, and by about 0.3 e at most, in perchlorates, where our DFT code's match a calculation with all the electrons."}, "notes": ["Sites are numbered by element in the order of the structure's list, and are given only where an element's atoms differ by 0.05 e or more.", "A Bader charge is not an oxidation state: in a salt it's usually smaller, and in an alloy it also counts how the atoms share the space.", "Our own script averages the atoms' charges, and gives any maximum of the density on a bond between two like atoms of a non-metal or metalloid to those atoms.", "The remaining notes are on the crystal's structure and ground state.", "In our tests on five chlorides and bromides, the gap in r²SCAN with a U was up to 1.5 eV too narrow. We have tested no fluoride, whose gap may be several eV too narrow.", "r²SCAN+U can choose the wrong magnetic order, or give one to a crystal that really has none."], "structure": {"cell": {"a": 6.231, "b": 7.494, "c": 9.498, "alpha": 111.33, "beta": 108.66, "gamma": 92.2}, "sites": [["Mn", "2i", 0.0688, 0.4845, 0.662], ["Mn", "2i", 0.1933, 0.0288, 0.8817], ["Mn", "2i", 0.2547, 0.9845, 0.4941], ["F", "1a", 0, 0, 0], ["F", "1d", 0.5, 0, 0], ["F", "2i", 0.0081, 0.2057, 0.5456], ["F", "2i", 0.0945, 0.5471, 0.2318], ["F", "2i", 0.1142, 0.9648, 0.2867], ["F", "2i", 0.1149, 0.7472, 0.759], ["F", "2i", 0.1952, 0.507, 0.508], ["F", "2i", 0.2519, 0.2767, 0.9776], ["F", "2i", 0.3314, 0.0245, 0.7079], ["F", "2i", 0.3284, 0.4686, 0.7847], ["F", "2i", 0.5123, 0.8223, 0.4625]], "relaxed_in": "r²SCAN+U (U = 1.7 eV on Mn)", "starting_structure": "a calculated one from the Materials Project"}, "values": {"mean_charges_e": {"Mn": 2.11, "F": -0.63}, "charges_of_unlike_sites_e": {"Mn1": 2.24, "Mn2": 2.07, "Mn3": 2.02, "F1": -0.72, "F2": -0.72, "F3": -0.71, "F4": -0.51, "F5": -0.69, "F6": -0.66, "F7": -0.65, "F8": -0.54, "F9": -0.69, "F10": -0.5, "F11": -0.67}, "mean_basin_volumes_Å3": {"Mn": 7.4, "F": 14.7}}, "ground_state": {"method": "r²SCAN+U", "program": "our DFT code", "energy_above_hull_meV_per_atom": 89, "magnetic_order": "antiferromagnetic"}, "notes_on_the_results": {"notes": ["The basins leave out 12% of the cell, where the density is under 0.001 electrons per bohr³."]}, "run_times": {"this_property": ["Our DFT code, r²SCAN+U single point with Bader charges (52 atoms, 56 k-points, spin-polarised): 3.9 min on 16 vCPUs (AMD EPYC)."]}}